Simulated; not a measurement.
{"conductor": "WC (WC type)", "space_group": "P-6m2 (187)", "shape": "a free-standing wire along [2-1-10]", "atoms_in_the_bare_cut's_repeat": "W38C38", "nominal_diameter_nm_at_r²SCAN's_lattice": 1.86, "series": ["The wires of WC (WC type) along [2-1-10]"], "about": "The ballistic conductance counts the channels that are open along the current, with the atoms at rest. It's the most that this perfect periodic structure could pass, with ideal contacts, and isn't a resistivity: a real line conducts far less once it's longer than a mean free path, and roughness can scatter its surface's states most.", "method": "Plane-wave PAW DFT in VASP, in r²SCAN, PBEsol and RPBE, at 450 eV, with the datasets C and W_sv, about 11 Å of vacuum and no dipole correction. The structure is r²SCAN's, and in PBEsol and RPBE it's scaled evenly to that method's own bulk volume, without being relaxed again. The self-consistent run, which gives the work function, has a Gaussian smearing of 0.06 eV, and k-points that span 60 Å or more. In its fixed potential we took the bands and their slopes at 81 k-points in r²SCAN, on a mesh that is 3 times as fine near the Fermi level. Our own script then continued each level linearly across its cell of that mesh, found the chemical potential at 300 K, and averaged the number of open channels over the electrons' energies. The bulk's values are calculated likewise, along the same direction. The nominal diameter and cross-section are those of a cylinder that holds the conductor's atoms at the bulk's mean volume for an atom. The excess energy is at 0 K, over as much of the bulk crystal as its atoms make. 1 fΩ m² is 10⁻¹⁵ Ω m², and one quantum is 77.5 µS.", "structure_found_by": "Of the round cuts of about this diameter through the crystal, we took the one that breaks the fewest bonds for its girth and keeps near the formula, by a count of bonds and not by DFT. It keeps r²SCAN's bulk lattice along its axis, in the shortest repeat. PBEsol relaxed all its atoms, both as cut and from a shaken start with no symmetry. The shaken one ended no lower, to within 18 meV, so r²SCAN then relaxed the other. Longer repeats and other packings weren't searched, so it needn't be the lowest form, and a real wire might reconstruct or break up. r²SCAN's relaxation has 0.1 eV of smearing, and k-points that span 40 Å or more. With those it also tried a start with parallel moments and one with mixed signs. The cell is 0.127 eV lower with moments, so it was relaxed again with them, and the other methods start from those. Each method's final run also started from larger moments, whose state is taken, with no further relaxation, if it's over 3 meV lower. Another magnetic order may be lower still.", "tests": "Our sums gave free electrons' exact conductance within 1% in one, two and three dimensions, but they can miscount at a node or a small gap, usually upwards, unless the mesh there is very fine. Several metals' bulk conductances are within about 1% of those that a second code, our DFT code, gave by another method, and CoSi's and CuAl2's within 3%. A finer mesh moved most tested bulks' by at most about 1%. In six wires, of Cu, Ru, Mo, NiAl, CoSi and NbAs, a cutoff of 600 eV, 5 Å more vacuum or denser k-points in the self-consistent run moved r²SCAN's conductance by at most 1.3%, its excess energy by 0.2% and its work function by 0.09 eV (2%). Two other settings matter more. ", "lab_check": "The conductance hasn't been checked against measurements. The work functions missed our check, on 24 clean faces of ten elements, in films of 1.5 nm or more, against Derry, Kern and Worth's recommended values (as arXiv:1902.07811 quotes them). On average r²SCAN's were 0.28 eV (5.9%) off, PBEsol's 0.20 eV (4.2%) and RPBE's 0.41 eV (8.7%), mostly too low, where our mark was 5%. Their changes between faces were 38 to 43% off, against a mark of 35%, though about 89% had the right sign.", "doubts": ["Some of these results are doubtful; see the notes after them."], "results": {"r²SCAN": {"ballistic_conductance_along": {"[2-1-10]": {"in_quanta_of_2e2_over_h": 16.8, "per_area_of_the_cross_section_per_fOhm_m2": 0.478, "the_bulk's_per_fOhm_m2": 0.264, "over_the_bulk's": 1.81, "quanta_with_the_chemical_potential_shifted_by_eV": {"-0.2": 13.6, "-0.1": 16.0, "+0.1": 15.2, "+0.2": 13.8}, "percent_in_the_up_spin": 52, "conductivity_over_the_bulk's_if_all_states_had_one_lifetime": 1.39}}, "density_of_states_at_the_chemical_potential_per_eV_and_atom_of_the_conductor": 0.286, "the_bulk's_density_of_states": 0.135, "work_function_eV": 4.82, "excess_energy_eV_per_atom": 0.612, "excess_energy_per_nominal_surface_J_m2": 4.37, "moments_in_the_atoms'_spheres_muB": {"least": -0.49, "most": 0.34, "sum": 0.62}}, "PBEsol": {"lengths_scaled_by": 0.9952, "ballistic_conductance_along": {"[2-1-10]": {"in_quanta_of_2e2_over_h": 17.0, "per_area_of_the_cross_section_per_fOhm_m2": 0.487, "the_bulk's_per_fOhm_m2": 0.303, "over_the_bulk's": 1.6, "quanta_with_the_chemical_potential_shifted_by_eV": {"-0.2": 14.5, "-0.1": 16.3, "+0.1": 15.4, "+0.2": 15.3}, "percent_in_the_up_spin": 52, "conductivity_over_the_bulk's_if_all_states_had_one_lifetime": 1.02}}, "density_of_states_at_the_chemical_potential_per_eV_and_atom_of_the_conductor": 0.403, "the_bulk's_density_of_states": 0.15, "work_function_eV": 4.85, "excess_energy_eV_per_atom": 0.633, "excess_energy_per_nominal_surface_J_m2": 4.56, "moments_in_the_atoms'_spheres_muB": {"least": -0.16, "most": 0.31, "sum": 0.11}}, "RPBE": {"lengths_scaled_by": 1.0065, "ballistic_conductance_along": {"[2-1-10]": {"in_quanta_of_2e2_over_h": 16.6, "per_area_of_the_cross_section_per_fOhm_m2": 0.467, "the_bulk's_per_fOhm_m2": 0.275, "over_the_bulk's": 1.7, "quanta_with_the_chemical_potential_shifted_by_eV": {"-0.2": 13.5, "-0.1": 15.6, "+0.1": 15.5, "+0.2": 14.8}, "percent_in_the_up_spin": 50, "conductivity_over_the_bulk's_if_all_states_had_one_lifetime": 1.18}}, "density_of_states_at_the_chemical_potential_per_eV_and_atom_of_the_conductor": 0.361, "the_bulk's_density_of_states": 0.151, "work_function_eV": 4.64, "excess_energy_eV_per_atom": 0.546, "excess_energy_per_nominal_surface_J_m2": 3.85, "moments_in_the_atoms'_spheres_muB": {"least": -0.4, "most": 0.25, "sum": 0.35}}}, "agreement_on_the_conductance_per_area": {"[2-1-10]": {"range_across_methods_as_percent_of_their_mean": 4, "it_is": "above the bulk's in every method"}}, "inside_the_wire": {"about": "In r²SCAN. The shares of the conductance along [2-1-10] weigh each state by its projections on the atoms' spheres, which favour d orbitals.", "a_bond_joins_atoms_of_the_ideal_cut_within_A": 2.64, "percent_of_the_bulk's_bonds_lost": 12, "mean_change_in_a_bond's_length_percent": -1.3, "widest_distance_across_between_nuclei_A": 17.5, "percent_of_atoms_that_lost_a_bond": 33, "percent_of_the_conductance_on_those": 65}, "structure_in_r²SCAN": {"repeat_A": [[2.9164, 0.0, 0.0]], "currents'_directions": {"[2-1-10]": [1.0, 0.0, 0.0]}, "atoms_A": [["C", 1.458, 7.37, 13.26], ["W", 0.0, 5.943, 12.427], ["W", 0.0, 8.799, 12.427], ["C", 0.0, 7.379, 10.751], ["C", 1.458, 4.518, 13.261], ["W", 1.458, 5.946, 14.938], ["W", 1.458, 5.965, 9.912], ["W", 1.458, 8.789, 14.936], ["W", 1.458, 8.799, 9.918], ["C", 0.0, 4.536, 10.743], ["C", 1.458, 10.221, 13.259], ["C", 0.0, 7.374, 15.77], ["C", 0.0, 10.223, 10.753], ["W", 0.0, 3.079, 12.418], ["C", 1.458, 7.387, 8.234], ["C", 0.0, 4.539, 15.766], ["W", 0.0, 11.663, 12.429], ["C", 0.0, 10.205, 15.759], ["W", 1.458, 3.09, 14.94], ["W", 1.458, 3.123, 9.893], ["C", 1.458, 4.579, 8.227], ["W", 1.458, 11.635, 14.931], ["W", 1.458, 11.647, 9.915], ["W", 0.0, 5.971, 17.46], ["W", 0.0, 5.992, 7.383], ["C", 1.458, 10.197, 8.242], ["W", 0.0, 8.789, 17.453], ["W", 0.0, 8.791, 7.39], ["C", 1.458, 1.685, 13.264], ["C", 0.0, 1.715, 10.715], ["C", 1.458, 7.387, 18.299], ["C", 1.458, 13.066, 13.274], ["C", 0.0, 13.049, 10.748], ["C", 0.0, 1.691, 15.822], ["C", 1.458, 4.56, 18.287], ["W", 0.0, 3.152, 17.44], ["W", 0.0, 3.191, 7.38], ["C", 1.458, 10.216, 18.271], ["C", 0.0, 7.397, 5.659], ["W", 0.0, 11.612, 17.421], ["W", 0.0, 11.592, 7.404], ["C", 0.0, 13.052, 15.786], ["W", 0.0, 0.174, 12.37], ["C", 1.458, 1.723, 8.163], ["C", 0.0, 4.59, 5.709], ["C", 1.458, 13.055, 8.201], ["W", 1.458, 0.196, 15.015], ["W", 1.458, 0.27, 9.78], ["W", 0.0, 14.59, 12.425], ["C", 0.0, 10.205, 5.725], ["W", 1.458, 5.998, 20.007], ["W", 1.458, 5.948, 4.92], ["W", 1.458, 8.788, 19.998], ["W", 1.458, 8.85, 4.928], ["W", 1.458, 14.457, 15.028], ["W", 1.458, 14.502, 9.832], ["C", 1.458, 1.755, 18.335], ["C", 1.458, -0.869, 13.287], ["C", 1.458, 13.052, 18.324], ["C", 0.0, 7.4, 20.623], ["C", 0.0, -0.855, 10.578], ["W", 0.0, 0.411, 17.576], ["W", 0.0, 0.466, 7.171], ["W", 1.458, 3.232, 19.898], ["W", 1.458, 3.141, 4.957], ["C", 0.0, 1.854, 5.708], ["C", 1.458, 15.629, 13.4], ["W", 1.458, 11.561, 19.873], ["W", 1.458, 11.659, 4.981], ["C", 0.0, 4.453, 20.598], ["W", 0.0, 14.335, 17.431], ["W", 0.0, 14.318, 7.221], ["C", 0.0, 15.626, 10.636], ["C", 0.0, -0.826, 16.066], ["C", 0.0, 10.35, 20.58], ["C", 0.0, 12.944, 5.742]], "their_moments_muB": [0.0, 0.0, 0.0, 0.0, 0.0, 0.0, 0.0, 0.0, 0.0, 0.0, 0.0, 0.0, 0.0, 0.0, 0.0, 0.0, 0.0, 0.0, 0.0, 0.0, 0.0, 0.0, 0.0, 0.0, 0.0, 0.0, -0.01, 0.0, 0.0, 0.0, 0.0, -0.01, 0.0, 0.0, 0.0, 0.02, -0.01, 0.0, 0.0, 0.01, -0.01, 0.01, 0.01, 0.0, 0.0, 0.0, 0.06, -0.02, 0.0, 0.0, 0.03, 0.03, 0.05, 0.03, 0.0, -0.02, 0.02, 0.02, -0.01, -0.08, 0.0, 0.34, 0.1, -0.05, 0.13, -0.01, -0.02, 0.16, 0.13, 0.0, -0.49, 0.09, 0.01, 0.0, -0.04, -0.01]}, "notes_on_the_results": {"doubts": ["It has moments in r²SCAN, unlike the bulk in these runs. r²SCAN tends to overestimate a metal's moments, so they may be too large or spurious."]}, "run_times": ["r²SCAN relaxation of a bulk crystal, in VASP, 2 runs (2 atoms): 16 to 41 s each on 16 vCPUs (AMD EPYC, Intel Xeon).", "r²SCAN bands of a bulk crystal, in VASP (2 atoms): 1,062 s on 16 vCPUs (AMD EPYC).", "PBEsol relaxation of a bulk crystal, in VASP, 2 runs (2 atoms): 11 to 50 s each on 16 vCPUs (AMD EPYC, Intel Xeon).", "PBEsol bands of a bulk crystal, in VASP (2 atoms): 257 s on 16 vCPUs (AMD EPYC).", "RPBE relaxation of a bulk crystal, in VASP, 2 runs (2 atoms): 10 to 38 s each on 16 vCPUs (AMD EPYC, Intel Xeon).", "RPBE bands of a bulk crystal, in VASP (2 atoms): 310 s on 16 vCPUs (AMD EPYC).", "PBEsol relaxation of a wire, in VASP, 2 runs (76 atoms): 9,585 to 14,187 s each on 32 vCPUs (AMD EPYC, Intel Xeon).", "r²SCAN relaxation of a wire, in VASP, 2 runs (76 atoms): 10,494 to 16,757 s each on 32 vCPUs (AMD EPYC, Intel Xeon).", "r²SCAN single point of a wire, in VASP, 3 runs (76 atoms): 7,250 to 14,428 s each on 32 vCPUs (AMD EPYC, Intel Xeon).", "r²SCAN bands of a wire, in VASP (76 atoms): 49,347 s on 32 vCPUs (AMD EPYC).", "r²SCAN single point of a bulk crystal, in VASP (2 atoms): 106 s on 16 vCPUs (AMD EPYC).", "PBEsol bands of a wire, in VASP (76 atoms): 31,201 s on 32 vCPUs (Intel Xeon).", "PBEsol single point of a wire, in VASP (76 atoms): 5,439 s on 32 vCPUs (Intel Xeon).", "PBEsol single point of a bulk crystal, in VASP (2 atoms): 32 s on 16 vCPUs (AMD EPYC).", "RPBE bands of a wire, in VASP (76 atoms): 24,085 s on 32 vCPUs (Intel Xeon).", "RPBE single point of a wire, in VASP (76 atoms): 3,682 s on 32 vCPUs (AMD EPYC).", "RPBE single point of a bulk crystal, in VASP (2 atoms): 48 s on 16 vCPUs (AMD EPYC)."]}